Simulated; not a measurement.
{"material": "amorphous Zn₃₉Sn₃₃Ge₂₈ oxide", "family": "amorphous oxide semiconductors", "design": {"base": "Sn", "second": "Ge", "second_percent": 28, "third": "Zn", "third_percent": 39, "fourth": null, "fourth_percent": 0}, "nominal_atomic_percent": {"Ge": 10.73, "O": 61.69, "Sn": 12.64, "Zn": 14.94}, "method": "The learned potential PET-MAD-S 1.6 cooled 6 melts of about 100 atoms (starting temperature 3400 to 3800 K) at 75 to 85 K/ps, with its pressure corrected to DFT's, to 45% of their starting temperature, and then to 300 K in a few ps. r²SCAN+rVV10 then relaxed each glass's atoms and volume at 0 K. Springs kept the hot anions from pairing. So fast a quench leaves more disorder than a real glass has, and the composition may really crystallise or unmix. VASP then calculated the cells in r²SCAN+rVV10 at one k-point, without spin. A cell counts as relaxed if no force is over 0.15 eV/Å. A learned potential proposes how the ions follow a strain or a field, and directions in which it slides are pinned. That can leave one cell's modulus a fifth too high. The moduli are Voigt's averages, an upper bound. Neighbours are counted within 1.32 times the cation's usual distance to its three nearest anions, and their means are over the cations. The mean bond length averages each kind of bond's median. The formation energy is from the elements' crystals and molecules, whose runs had their own cutoff and k-meshes, with no correction. The electrons' responses are plain r²SCAN's. ε∞ is from our DFT code, by perturbation theory on a 3×3×3 mesh, with the cells as VASP had relaxed them. The ions' part of κ is VASP's, with Born charges from a finite field at one k-point. The spectrum is VASP's, of independent electrons on a 3×3×3 mesh, with the empty bands raised by HSE06's shift. Tauc's line is fitted where α is 30,000 to 200,000 per cm, and no gap is given where it ends well below the cells' lowest transitions. The index is at 633 nm, from our DFT code's ε∞, with that spectrum's dispersion.", "check_against_measurements": {"summary": "Against measurements on dense films and bulk glasses of oxides and oxynitrides, this method's mean error, and its root-mean-square error in a change, were: density 1% low and 5% (45 cases); Young's modulus 18% low and 21% (29 cases); index 1% high and 3% (34 cases); dielectric constant κ 3% low and 37% (76 cases); Tauc gap 13% low and 23% (31 cases, and 1 with no value). Over amorphous materials of all sorts, they were 1% high and 2% for 50 bond lengths, and 1% high and 13% for 53 coordination numbers. No formation energy or thermal conductivity was compared. Those cases had ε∞ from VASP's finite field at one k-point, so the index and κ with our DFT code's ε∞ haven't been compared with measurements.", "properties": {"density": {"bar": "met", "least_change_taken_as_resolved": "12%"}, "Young's modulus": {"bar": "missed, with an error in a change of 21% (23% among films), against a bar of 11% and 64% for predicting no change", "least_change_taken_as_resolved": "26%"}, "refractive index": {"bar": "missed, with an error in a change of 4.1% among films, against a bar of 3.5% and 19% for predicting no change", "least_change_taken_as_resolved": "7%"}, "dielectric constant κ": {"bar": "missed, with an error in a change of 37% (45% among films), against a bar of 15% and 90% for predicting no change", "least_change_taken_as_resolved": "57%"}, "mean bond length": {"bar": "missed, with an error in a change of 2.7% among films, against a bar of 2% and 22% for predicting no change", "least_change_taken_as_resolved": "4%"}, "mean coordination number": {"bar": "missed, with an error in a change of 13% (15% among films), against a bar of 10% and 69% for predicting no change", "least_change_taken_as_resolved": "17%"}}}, "density_g_per_cm3": {"mean": 5.633, "standard_error": 0.068, "cells": 6}, "youngs_modulus_gpa": {"mean": 94.383, "standard_error": 5.04, "cells": 6}, "refractive_index": {"mean": 1.998, "standard_error": 0.019, "cells": 4}, "static_dielectric_constant": {"mean": 12.842, "standard_error": 0.63, "cells": 4}, "mean_coordination": {"mean": 4.874, "standard_error": 0.031, "cells": 6}, "mean_bond_length_angstrom": {"mean": 1.973, "standard_error": 0.004, "cells": 6}, "formation_energy_ev_per_atom": {"mean": -1.696, "standard_error": 0.006, "cells": 6}, "reuss_lower_bound_on_youngs_modulus_gpa": 85.882, "neighbours": {"Ge": {"O": {"number": 4.292, "median_distance_angstrom": 1.78}}, "O": {"Ge": {"number": 0.75, "median_distance_angstrom": 1.78}, "Sn": {"number": 1.185, "median_distance_angstrom": 2.059}, "Zn": {"number": 1.091, "median_distance_angstrom": 2.013}}, "Sn": {"O": {"number": 5.803, "median_distance_angstrom": 2.059}}, "Zn": {"O": {"number": 4.511, "median_distance_angstrom": 2.013}}}, "notes_on_the_results": {"remarks": ["Cell 4's ions' response is kept, but is doubtful.", "HSE06's highest filled and lowest empty levels at Γ, which may be a defect's, lie 2.67, 2.77, 2.52, 2.99 eV apart in the cells. It puts the six levels on each side of the gap 1.23 eV further apart, on average, than r²SCAN does.", "No Tauc gap is given, since the fitted line ends below the cells' lowest transitions.", "The cells' own indices are 1.997, 2.010, 2.038, 1.944, and those cells' mean density is 5.615 g/cm³."]}, "run_times": ["r²SCAN response to a field in our DFT code, 4 runs (99 to 102 atoms): 29 to 33 s each on one H100."]}